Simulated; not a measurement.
{"material": "amorphous Hf₅₁Si₃₃Mg₁₆ oxide", "family": "amorphous high-κ oxides", "design": {"base": "Hf", "second": "Si", "second_percent": 33, "third": "Mg", "third_percent": 16, "fourth": null, "fourth_percent": 0, "nitrogen": 0}, "nominal_atomic_percent": {"Hf": 17.96, "Mg": 5.63, "O": 64.79, "Si": 11.62}, "method": "One cell of this glass, which learned potentials quenched from the melt and DFT then relaxed. One cell's values scatter about the glass's. Springs kept the hot anions from pairing. So fast a quench leaves more disorder than a real glass has, and the composition may really crystallise or unmix. VASP then calculated the cells in r²SCAN+rVV10 at one k-point, without spin. A cell counts as relaxed if no force is over 0.15 eV/Å. A learned potential proposes how the ions follow a strain or a field, and directions in which it slides are pinned. That can leave one cell's modulus a fifth too high. The moduli are Voigt's averages, an upper bound. Neighbours are counted within 1.32 times the cation's usual distance to its three nearest anions, and their means are over the cations. The mean bond length averages each kind of bond's median. The formation energy is from the elements' crystals and molecules, whose runs had their own cutoff and k-meshes, with no correction. The electrons' responses are plain r²SCAN's. The spectrum is of independent electrons on a finer mesh, with the empty bands raised by HSE06's shift. Tauc's line is fitted where α is 30,000 to 200,000 per cm, and no gap is given where it ends well below the cells' lowest transitions. The index is at 633 nm, from ε∞ in a finite field, with that spectrum's dispersion.", "check_against_measurements": {"summary": "Against measurements on dense films and bulk glasses of oxides and oxynitrides, this method's mean error, and its root-mean-square error in a change, were: density 1% low and 5% (45 cases); Young's modulus 18% low and 21% (29 cases); index 1% high and 3% (34 cases); dielectric constant κ 3% low and 37% (76 cases); Tauc gap 13% low and 23% (31 cases, and 1 with no value). Over amorphous materials of all sorts, they were 1% high and 2% for 50 bond lengths, and 1% high and 13% for 53 coordination numbers. No formation energy or thermal conductivity was compared.", "properties": {"density": {"bar": "met", "least_change_taken_as_resolved": "12%"}, "Young's modulus": {"bar": "missed, with an error in a change of 21% (23% among films), against a bar of 11% and 64% for predicting no change", "least_change_taken_as_resolved": "26%"}, "refractive index": {"bar": "missed, with an error in a change of 4.1% among films, against a bar of 3.5% and 19% for predicting no change", "least_change_taken_as_resolved": "7%"}, "dielectric constant κ": {"bar": "missed, with an error in a change of 37% (45% among films), against a bar of 15% and 90% for predicting no change", "least_change_taken_as_resolved": "57%"}, "Tauc gap": {"bar": "missed, with an error in a change of 23%, against a bar of 9% and 39% for predicting no change", "least_change_taken_as_resolved": "26%"}, "mean bond length": {"bar": "missed, with an error in a change of 2.7% among films, against a bar of 2% and 22% for predicting no change", "least_change_taken_as_resolved": "4%"}, "mean coordination number": {"bar": "missed, with an error in a change of 13% (15% among films), against a bar of 10% and 69% for predicting no change", "least_change_taken_as_resolved": "17%"}}}, "atoms_in_the_cell": {"Hf": 18, "Mg": 6, "O": 66, "Si": 12}, "density_g_per_cm3": 6.041, "youngs_modulus_gpa": 112.943, "mean_coordination": 5.139, "mean_bond_length_angstrom": 1.962, "formation_energy_ev_per_atom": -3.367, "static_dielectric_constant": 10.329, "refractive_index": 1.815, "tauc_gap_ev": 5.915, "bulk_modulus_gpa": 105.71, "shear_modulus_gpa": 42.719, "electronic_dielectric_constant": 3.224, "hse06_gap_between_levels_at_gamma_ev": 5.807, "failures": [], "structure_from_the_learned_potential": {"cubic_cell_side_angstrom": 10.947, "positions_angstrom": {"Hf": [[5.424, 10.704, 0.176], [7.501, 1.976, 5.626], [8.084, 10.373, 2.809], [4.765, 9.262, 3.421], [4.45, 5.69, 9.852], [0.613, 10.54, 10.016], [8.919, 2.613, 2.45], [3.401, 6.355, 4.125], [0.166, 5.577, 3.763], [8.305, 0.785, 10.262], [5.671, 4.732, 5.874], [0.833, 0.948, 4.32], [2.084, 4.839, 0.858], [0.497, 6.968, 6.826], [5.179, 2.983, 0.637], [2.877, 8.465, 0.712], [2.974, 9.36, 8.395], [7.438, 4.037, 8.777]], "Mg": [[7.313, 7.819, 5.256], [0.782, 6.899, 9.913], [6.062, 6.789, 2.111], [1.666, 9.083, 5.231], [9.376, 5.319, 0.959], [6.415, 10.085, 7.696]], "O": [[3.77, 10.154, 1.821], [7.96, 6.853, 1.259], [1.259, 3.016, 0.716], [0.699, 9.821, 3.655], [8.79, 4.978, 7.634], [9.576, 9.957, 9.697], [4.14, 7.459, 8.462], [5.32, 5.351, 3.522], [7.958, 7.902, 9.56], [2.031, 5.381, 2.834], [6.429, 1.52, 0.053], [1.684, 10.863, 0.662], [5.75, 5.676, 7.898], [3.895, 1.916, 6.09], [6.58, 3.365, 7.003], [0.315, 5.681, 0.41], [8.742, 9.328, 7.332], [4.894, 10.757, 4.734], [2.787, 6.645, 10.775], [4.358, 10.443, 7.291], [10.557, 7.333, 3.28], [7.849, 1.233, 3.748], [1.121, 8.342, 1.536], [1.58, 8.713, 9.894], [8.247, 2.32, 9.093], [5.642, 3.98, 9.837], [6.326, 8.104, 3.636], [10.382, 7.646, 8.561], [2.332, 10.883, 5.569], [8.109, 5.36, 10.207], [1.493, 2.743, 5.004], [6.814, 3.638, 1.978], [8.93, 3.401, 5.444], [10.475, 1.276, 10.373], [4.055, 9.516, 10.223], [10.226, 0.257, 5.673], [2.77, 4.335, 9.71], [6.34, 10.042, 1.846], [1.754, 10.943, 8.551], [6.306, 8.253, 6.957], [10.482, 1.756, 3.099], [4.097, 7.528, 2.171], [6.801, 10.404, 9.666], [4.469, 2.918, 2.552], [3.914, 1.312, 0.526], [4.193, 4.794, 0.786], [9.676, 4.547, 2.848], [10.668, 8.585, 5.872], [9.541, 3.313, 0.562], [6.169, 3.205, 4.568], [8.438, 9.437, 4.727], [7.489, 5.749, 5.478], [2.326, 1.148, 2.932], [2.188, 3.451, 7.361], [8.527, 0.842, 1.333], [3.662, 4.368, 5.356], [10.167, 5.718, 5.609], [7.236, 0.528, 6.752], [0.284, 3.466, 9.279], [1.993, 8.285, 7.053], [5.856, 6.826, 10.789], [9.619, 9.433, 2.01], [1.622, 6.351, 5.172], [4.691, 6.612, 5.844], [1.154, 5.717, 8.278], [3.29, 8.34, 4.414]], "Si": [[1.577, 4.184, 8.628], [5.66, 3.776, 3.148], [2.772, 3.095, 5.896], [0.01, 8.777, 2.624], [9.148, 8.662, 8.775], [10.889, 2.811, 10.738], [2.825, 0.589, 1.567], [8.814, 4.898, 6.045], [3.877, 0.298, 5.912], [5.217, 7.142, 7.304], [9.545, 9.77, 5.903], [7.489, 6.791, 10.661]]}}, "structure_relaxed_by_dft": {"cubic_cell_side_angstrom": 10.931, "positions_angstrom": {"Hf": [[5.423, 10.687, 0.183], [7.514, 1.973, 5.628], [8.087, 10.379, 2.797], [4.77, 9.246, 3.403], [4.435, 5.679, 9.829], [0.61, 10.528, 9.984], [8.899, 2.62, 2.452], [3.399, 6.35, 4.114], [0.18, 5.563, 3.766], [8.301, 0.78, 10.244], [5.661, 4.726, 5.86], [0.821, 0.95, 4.319], [2.089, 4.835, 0.862], [0.507, 6.964, 6.818], [5.173, 2.972, 0.622], [2.88, 8.463, 0.703], [2.976, 9.355, 8.383], [7.429, 4.018, 8.766]], "Mg": [[7.303, 7.808, 5.255], [0.783, 6.893, 9.904], [6.051, 6.761, 2.114], [1.669, 9.07, 5.222], [9.362, 5.317, 0.969], [6.399, 10.066, 7.693]], "O": [[3.78, 10.145, 1.806], [7.947, 6.846, 1.271], [1.257, 3.007, 0.727], [0.678, 9.812, 3.666], [8.767, 4.992, 7.632], [9.556, 9.943, 9.672], [4.118, 7.446, 8.456], [5.31, 5.328, 3.524], [7.936, 7.884, 9.55], [2.033, 5.371, 2.834], [6.433, 1.513, 0.059], [1.7, 10.816, 0.646], [5.719, 5.658, 7.883], [3.886, 1.924, 6.078], [6.585, 3.358, 6.99], [0.317, 5.671, 0.414], [8.708, 9.307, 7.317], [4.876, 10.743, 4.716], [2.778, 6.633, 10.759], [4.354, 10.435, 7.277], [10.544, 7.318, 3.279], [7.84, 1.25, 3.74], [1.137, 8.331, 1.547], [1.58, 8.703, 9.871], [8.261, 2.306, 9.06], [5.632, 3.966, 9.812], [6.297, 8.053, 3.648], [10.365, 7.634, 8.55], [2.317, 10.874, 5.571], [8.082, 5.341, 10.207], [1.478, 2.76, 4.976], [6.812, 3.632, 1.976], [8.937, 3.408, 5.438], [10.461, 1.271, 10.37], [4.064, 9.497, 10.198], [10.181, 0.285, 5.675], [2.771, 4.315, 9.7], [6.336, 10.019, 1.856], [1.763, 0.015, 8.532], [6.293, 8.236, 6.956], [10.458, 1.73, 3.083], [4.1, 7.52, 2.159], [6.792, 10.383, 9.654], [4.466, 2.884, 2.544], [3.905, 1.314, 0.515], [4.191, 4.786, 0.79], [9.672, 4.539, 2.848], [10.655, 8.59, 5.879], [9.518, 3.313, 0.563], [6.161, 3.187, 4.568], [8.424, 9.432, 4.704], [7.476, 5.743, 5.464], [2.316, 1.129, 2.932], [2.167, 3.443, 7.342], [8.521, 0.844, 1.329], [3.65, 4.37, 5.342], [10.158, 5.731, 5.607], [7.219, 0.506, 6.726], [0.277, 3.467, 9.27], [2.003, 8.277, 7.038], [5.839, 6.806, 10.78], [9.612, 9.42, 1.988], [1.626, 6.353, 5.162], [4.677, 6.604, 5.832], [1.164, 5.72, 8.274], [3.281, 8.335, 4.395]], "Si": [[1.573, 4.181, 8.615], [5.649, 3.751, 3.146], [2.758, 3.1, 5.877], [0.011, 8.763, 2.622], [9.122, 8.643, 8.758], [10.869, 2.811, 10.728], [2.82, 0.588, 1.558], [8.808, 4.907, 6.04], [3.868, 0.303, 5.9], [5.195, 7.13, 7.294], [9.516, 9.766, 5.894], [7.471, 6.778, 10.655]]}}, "run_times": ["melt and quench on the learned potential PET-MAD-S 1.6 (with VASP's single points, to correct its pressure), 6 runs (97 to 102 atoms): 8,172 to 12,163 s each on 4 vCPUs (AMD EPYC).", "r²SCAN+rVV10 relaxation in VASP, 6 runs (97 to 102 atoms): 235 to 542 s each on 16 vCPUs (AMD EPYC, Intel Xeon).", "r²SCAN response to a field in VASP, 4 runs (99 to 102 atoms): 866 to 2,011 s each on 16 vCPUs (AMD EPYC, Intel Xeon).", "r²SCAN+rVV10 force constants in VASP, 4 runs (99 to 102 atoms): 450 to 1,008 s each on 16 vCPUs (AMD EPYC, Intel Xeon).", "r²SCAN+rVV10 elastic constants in VASP, 6 runs (97 to 102 atoms): 640 to 1,887 s each on 16 vCPUs (AMD EPYC, Intel Xeon).", "HSE06 levels in VASP, 4 runs (99 to 102 atoms): 124 to 313 s each on 16 vCPUs (AMD EPYC, Intel Xeon).", "r²SCAN optical spectrum in VASP, 4 runs (99 to 102 atoms): 549 to 1,343 s each on 16 vCPUs (AMD EPYC, Intel Xeon)."]}